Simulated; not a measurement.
{"formula": "Sr2RuIrIn4", "space_group": "Amm2", "property": "orbital make-up of the electronic states", "method": {"name": "r²SCAN, with Löwdin's projections of the states", "program": "our DFT code", "known_error": "In our tests on 61 crystals, our DFT code and VASP agreed within 0.05 eV on a centre and 1 point on a share nine times in ten, but another choice of orbitals often changes a share by 10 to 60% of itself, and typically moves a centre by 0.1 eV, or by 0.3 for an early metal's d and 0.7 for a metal's p."}, "notes": ["Our DFT code projects the states on free atoms' orbitals, made orthogonal by Löwdin's method, and our own script averages over energy, so counts and shares are approximate.", "A shell's centre is the mean energy of the middle 80% of its filled states, over all its element's atoms, and its marks are the means around their 10% and 90% points. Its count includes its share of the bonds, so a formally empty shell has one too.", "Energies are from the Fermi level, and states are counted down to −12 eV, or −17 for In 5s and In 5p. A shell may have gaps between its marks, so its centre is a mean and needn't be a level. Weight in a distant band can pull a mark far out, and the centre too.", "Densities of states are of both spins, and are converged to about 5%, except beside narrow peaks and in dips. Those at the Fermi level are averaged over about 0.1 eV, so beside a steep edge they take in its tail.", "The rest of the states lies in shells that aren't named, such as most elements' outer s, or in no orbital, as between the atoms. Most metals' empty p shells aren't projected on, so their neighbours' counts and shares take in part of that weight.", "The empty d shell of Sr is projected on for the shares, and not for the counts.", "The d shell of Sr is wide enough to take in part of the neighbours' states, so its weight at the Fermi level can be too high.", "These states are calculated without spin–orbit coupling, which would split In 5p and Ir 5d."], "values": {"filled_shells": {"Ru 4d": {"electrons_per_atom": 7.7, "centre_eV": -1.42, "lower_mark_eV": -3.1, "upper_mark_eV": -0.5}, "Ir 5d": {"electrons_per_atom": 8.4, "centre_eV": -2.09, "lower_mark_eV": -3.6, "upper_mark_eV": -0.9}, "In 5s": {"electrons_per_atom": 1.2, "centre_eV": -5.61, "lower_mark_eV": -7.8, "upper_mark_eV": -2.0}, "In 5p": {"electrons_per_atom": 2.2, "centre_eV": -2.6, "lower_mark_eV": -6.1, "upper_mark_eV": -0.4}}, "states_at_the_fermi_level_per_eV_per_atom": 0.56, "mean_states_per_eV_per_atom_in_ranges_from_the_fermi_level": {"−1.5 to 0 eV": 0.85, "−0.3 to 0 eV": 0.57, "0 to 0.3 eV": 0.57, "0 to 1.5 eV": 0.47}, "shares_at_the_fermi_level_percent": {"In 5p": 38, "Ru 4d": 26, "Sr 4d": 14, "Ir 5d": 11, "In 5s": 5, "the rest": 6}, "states_at_the_fermi_level_per_eV_per_atom_of_its_element": {"Sr 4d": 0.31, "Ru 4d": 1.17, "Ir 5d": 0.51, "In 5s": 0.051, "In 5p": 0.42}}, "structure": {"cell": {"a": 8.019, "b": 4.326, "c": 11.221}, "sites": [["Sr", "2a", 0, 0, 0], ["Sr", "2b", 0.5, 0, 0.1167], ["Ru", "2a", 0, 0, 0.2754], ["Ir", "2b", 0.5, 0, 0.8394], ["In", "4c", 0.1954, 0, 0.7137], ["In", "4c", 0.3024, 0, 0.3995]], "relaxed_in": "r²SCAN", "starting_structure": "a calculated one from the Open Quantum Materials Database"}, "ground_state": {"method": "r²SCAN", "program": "our DFT code", "energy_above_hull_meV_per_atom": 105, "magnetic_order": "none"}, "notes_on_the_results": {"notes": ["Within 1.5 eV of the Fermi level the density of states, per eV and atom and averaged over about 0.1 eV, is highest (1.33) at −1.35 eV. It stays above half of that from −2.28 to −0.38 eV, which reaches beyond those 1.5 eV. Within 1.5 eV of the Fermi level it is lowest (0.26) at the upper end of that range."]}, "run_times": {"this_property": ["Our DFT code, r²SCAN single point with density of states, 2 runs (8 atoms, 405 k-points, 2,048-point k-mesh for the density of states): 40 to 48 s each on 16 vCPUs (AMD EPYC).", "Of these, the runs added for the analysis of the shells (methods run: r²SCAN) used 11 vCPU-minutes.", "Of these, the runs added for the analysis of the Fermi level (methods run: r²SCAN) used 13 vCPU-minutes.", "A calculation may also rest on runs that weren't added for it."]}}